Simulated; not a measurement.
{"formula": "CaMg(CO3)2", "space_group": "R-3", "property": "lattice thermal conductivity", "of": {"temperature_K": 300}, "method": {"name": "the phonons' Boltzmann equation with three-phonon, four-phonon and isotope scattering, and wave-like tunnelling between branches, on forces from r²SCAN", "program": "The DFT code, phono3py 4.13 and FourPhonon 1.3, with our own scripts for the force constants", "known_error": "In our test of r²SCAN near 300 K on 44 crystals that are bonded in three dimensions, it lay typically 13% above single crystals' measured values and 50% above polycrystals', and one in ten was off by a factor of 2."}, "notes": ["The conductivity is a mean over directions, for the perfect lattice as it is at 0 K, whether or not that survives to this temperature.", "The force constants were fitted to the forces in 142 randomly displaced supercells, with Born charges found by perturbation theory with r²SCAN.", "The strongest bonds set the cubic forces' share, which says little of a loosely held atom.", "The carriers' medians are weighted by the heat that each mode carries, and that of the free path needn't be the product of the other two. These medians follow whichever modes still carry the heat, so more scattering can raise them.", "Branches are counted from the lowest at each wavevector.", "The phonons' mesh has 1,089 wavevectors, and a listed mode's share of the heat is that of all its equivalent wavevectors together. The modes nearest Γ also stand for the longer waves that the mesh misses, so their shares, and those of the lowest frequencies, depend on the mesh.", "Tunnelling between branches is in the conductivity, and is left out of the shares of the heat and of the medians.", "The grains' walls are taken to scatter every phonon. The values by axis within one grain have the bulk crystal's tunnelling.", "Wavevectors q are in the reciprocal axes of the conventional cell.", "The remaining notes are on the crystal's structure and ground state.", "The gap in r²SCAN is typically 20 to 30% too narrow, by our tests."], "structure": {"cell": {"a": 4.81, "c": 15.937}, "sites": [["Ca", "3a", 0, 0, 0], ["Mg", "3b", 0, 0, 0.5], ["C", "6c", 0, 0, 0.2427], ["O", "18f", 0.0342, 0.2826, 0.2437]], "relaxed_in": "r²SCAN", "starting_structure": "a measured one from the Crystallography Open Database"}, "values": {"conductivity_W_per_m_K": 7.2, "conductivity_by_axis_W_per_m_K": {"a": 7.7, "b": 7.7, "c": 6.3}, "isotopically_pure_conductivity_W_per_m_K": 7.2, "conductivity_in_100_nm_grains_W_per_m_K": 5.6, "conductivity_by_axis_within_one_100_nm_grain_W_per_m_K": {"a": 6.0, "b": 6.0, "c": 4.7}, "frequency_below_which_heat_is_carried_in_100_nm_grains_cm-1": {"50%": 112, "90%": 235}, "percent_of_heat_by_the_lowest_three_branches_in_100_nm_grains": 69, "lattice_thermal_diffusivity_mm2_per_s": 3.0, "isochoric_heat_capacity_MJ_per_m3_K": 2.4, "heat_carriers": {"median_free_path_nm": 18, "median_speed_km_per_s": 3.8, "median_lifetime_ps": 4.3, "percent_of_heat_capacity_that_carries_half_the_heat": 1.8}, "frequency_below_which_heat_is_carried_cm-1": {"50%": 99, "90%": 215}, "percent_of_heat_by_frequency_cm-1": {"0 to 50": 16, "50 to 100": 35, "100 to 150": 25, "150 to 200": 11, "200 to 250": 5, "250 to 300": 4, "over 300": 3}, "percent_of_heat_by_branch": {"1": 22, "2": 28, "3": 25, "4": 4, "5": 2, "6": 5, "7 to 30": 13}, "modes_that_carry_the_most_heat": [{"branch": 3, "at": "q = (1/11, 0, 0)", "equivalent_wavevectors": 6, "frequency_cm-1": 62, "speed_km_per_s": 8.4, "lifetime_ps": 13, "percent_of_heat": 5.2}, {"branch": 2, "at": "q = (1/11, 0, 0)", "equivalent_wavevectors": 6, "frequency_cm-1": 37, "speed_km_per_s": 5.4, "lifetime_ps": 22, "percent_of_heat": 3.5}, {"branch": 3, "at": "q = (0, 0, 1/3)", "equivalent_wavevectors": 2, "frequency_cm-1": 44, "speed_km_per_s": 6.3, "lifetime_ps": 35, "percent_of_heat": 2.7}, {"branch": 2, "at": "q = (1/11, 0, 1/3)", "equivalent_wavevectors": 6, "frequency_cm-1": 39, "speed_km_per_s": 4.1, "lifetime_ps": 31, "percent_of_heat": 2.5}, {"branch": 3, "at": "q = (0, 1/11, 1/3)", "equivalent_wavevectors": 6, "frequency_cm-1": 69, "speed_km_per_s": 7.2, "lifetime_ps": 8.8, "percent_of_heat": 2.2}, {"branch": 1, "at": "q = (1/11, 0, 1/3)", "equivalent_wavevectors": 6, "frequency_cm-1": 34, "speed_km_per_s": 4.0, "lifetime_ps": 23, "percent_of_heat": 1.8}, {"branch": 3, "at": "q = (1/11, 0, 1/3)", "equivalent_wavevectors": 6, "frequency_cm-1": 79, "speed_km_per_s": 7.8, "lifetime_ps": 6.2, "percent_of_heat": 1.8}, {"branch": 1, "at": "q = (0, 1/11, 1/3)", "equivalent_wavevectors": 6, "frequency_cm-1": 42, "speed_km_per_s": 4.3, "lifetime_ps": 19, "percent_of_heat": 1.7}], "heat_capacity_weighted_anharmonic_linewidth_percent_of_frequency": 1.8, "cubic_forces_at_classical_thermal_displacements_percent_of_harmonic": 13, "four_phonon_percent_of_heat_carrying_phonons_scattering": 14, "tunnelling_percent_of_conductivity": 5}, "measured": ["Measured: thermal conductivity 5.3 W/(m K) (dolomite, 293 K, mineral cement in sandstone).", "Measured: thermal conductivity 4.7 W/(m K) (dolomite, single crystal, in the basal plane, 298 K).", "Measured: thermal conductivity 4.3 W/(m K) (dolomite, single crystal, along c, 298 K).", "Measured: thermal conductivity 5.51 W/(m K) (dolomite, average over directions).", "Measured: thermal conductivity 5.51 W/(m K) (dolomite, 293 K)."], "ground_state": {"method": "r²SCAN", "program": "dft", "energy_above_hull_meV_per_atom": 0, "magnetic_order": "none"}, "notes_on_the_results": {"notes": ["The conductivity would be 18% higher without four-phonon scattering, and unchanged in the relaxation-time approximation.", "Our own correction for the longest sound waves, which phono3py's mesh samples poorly, gives 10% of the conductivity.", "Tunnelling isn't calculated again for the mean values without four-phonon scattering, with one isotope of each element and in grains, but is held at 0.36 W/(m K).", "By the fitted force constants, the lowest optical mode at Γ is 153 cm⁻¹, with 59% of its kinetic energy on O and 37% on Ca; and the lowest mode of the waves that double the cell, at q = (0, 1/2, 1), is 77 cm⁻¹, moving the atoms mostly perpendicular to c, with 48% of its kinetic energy on O, 34% on Ca and 11% on Mg.", "A separate calculation of its harmonic spectrum, by frozen waves, found no imaginary mode at its own wavevectors."]}, "run_times": {"this_property": ["Drawing of randomly displaced supercells: 2 s on 4 vCPUs (AMD EPYC).", "r²SCAN single point, 140 runs: from 7 s (30 atoms, 6 k-points) to 30 s (50 atoms, 9 k-points) on 4 vCPUs, summing to 37 min.", "r²SCAN single point, 6 runs (50 atoms, 12 k-points): 9 to 13 s each on 16 vCPUs (AMD EPYC), summing to 65 s.", "r²SCAN DFPT permittivity and Born charges with their ground state (10 atoms, 98 k-points, further k-points of its own for the field's response): 5 s on 16 vCPUs (AMD EPYC).", "phono3py and FourPhonon, phonon Boltzmann transport with three-phonon scattering and randomly sampled four-phonon processes, after a fit of force constants to given forces (10 atoms, 1,089 three-phonon q-points): 3.7 min on 16 vCPUs (AMD EPYC).", "Together these used 3.8 vCPU-hours."]}}